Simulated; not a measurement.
{"formula": "Sr2CaP2", "space_group": "Ibam", "property": "effective masses", "method": {"name": "r²SCAN+rVV10 without spin–orbit coupling or phonons, as the bare bands' conductivity masses, averaged over each edge's carriers at 300 K", "program": "The DFT code and BoltzTraP2 26.3.1", "known_error": "In our tests against HSE06 with spin–orbit coupling, r²SCAN's mean masses were 8% off for the electrons of 12 semiconductors and 13% off for the holes of nine, which were mostly too light."}, "notes": ["A carrier's mass is the harmonic mean over directions.", "The distance to the next band is the least at one k-point, among the states within 0.1 eV of the edge.", "Coordinates of k are in the reciprocal axes of the conventional cell.", "The remaining notes are on the crystal's structure and ground state.", "The gap in r²SCAN+rVV10 is typically 20 to 30% too narrow, by our tests."], "structure": {"cell": {"a": 7.665, "b": 11.888, "c": 6.544}, "sites": [["Sr", "8j", 0.1401, 0.3535, 0], ["Ca", "4a", 0, 0, 0.25], ["P", "8j", 0.2471, 0.1105, 0]], "relaxed_in": "r²SCAN+rVV10", "starting_structure": "a calculated one from the Alexandria database"}, "values": {"electron_mass_mₑ": 0.56, "electron_masses_by_direction_mₑ": {"along b": 0.36, "along a": 0.77, "along c": 0.79}, "electron_density_of_states_mass_mₑ": 0.56, "effective_density_of_conduction_states_at_300_K_per_cm3": 1e+19, "conduction_bottom_at": "zone-boundary point k = (0, 1, 0)", "distance_to_the_next_conduction_band_eV": 0.05, "hole_mass_mₑ": 0.68, "hole_masses_by_direction_mₑ": {"along b": 0.41, "along c": 0.58, "along a": 4.6}, "hole_density_of_states_mass_mₑ": 0.93, "effective_density_of_valence_states_at_300_K_per_cm3": 2.3e+19, "valence_top_at": "zone-boundary point k = (0, 1, 0)", "distance_to_the_next_valence_band_eV": 0.11}, "ground_state": {"method": "r²SCAN+rVV10", "program": "dft", "energy_above_hull_meV_per_atom": 49, "magnetic_order": "none"}, "run_times": {"this_property": ["r²SCAN+rVV10 single point with band energies (10 atoms, 32 k-points, bands at 40 k-points): 15 s on 4 vCPUs (AMD EPYC).", "r²SCAN+rVV10 single point with band energies, 4 runs (10 atoms, 32 k-points): from 10 s (bands at 174 k-points) to 14 s (bands at 320 k-points) on 16 vCPUs (AMD EPYC), summing to 46 s.", "BoltzTraP2, band interpolation and Boltzmann transport (10 atoms, 4 bands, 443 irreducible k-points): 5 s on 4 vCPUs (AMD EPYC).", "Together these used 14 vCPU-minutes."]}}